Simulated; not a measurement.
{"formula": "BaZn6Ga12", "space_group": "R-3m", "property": "electric field gradients and quadrupole couplings", "method": {"name": "r²SCAN", "program": "dft", "known_error": "In our tests on 74 crystals, 83 quadrupole couplings of various elements lay typically 10% from the measured ones, and within 25% four times in five, though small ones can be far off."}, "notes": ["The gradients are for atoms at rest. Vzz is the tensor's principal value of largest size. A coupling is the size of eQVzz/h, for the isotope's tabulated quadrupole moment Q (Stone, IAEA, INDC(NDS)-0833, 2021). A site's number counts its element's sites in the structure's order."], "caution": "Some of these results are doubtful; see the notes after them.", "structure": {"cell": {"a": 12.101, "c": 8.538}, "sites": [["Ba", "3a", 0, 0, 0], ["Zn", "18h", 0.1677, 0.8323, 0.5528], ["Ga", "18g", 0.3961, 0, 0.5], ["Ga", "18h", 0.0768, 0.9232, 0.3537]], "relaxed_in": "r²SCAN", "starting_structure": "a calculated one from the Alexandria database"}, "values": {"sites": {"Ba": {"Vzz_1e21_V_per_m2": -6.72, "asymmetry": 0.0, "isotope": "137Ba", "quadrupole_coupling_size_MHz": 38.3, "highest_NQR_line_MHz": 19.2}, "Zn": {"Vzz_1e21_V_per_m2": -2.38, "asymmetry": 0.85, "isotope": "67Zn", "quadrupole_coupling_size_MHz": 7.02, "highest_NQR_line_MHz": 1.9}, "Ga1": {"Vzz_1e21_V_per_m2": 5.53, "asymmetry": 1.0, "isotope": "69Ga", "quadrupole_coupling_size_MHz": 22.9, "highest_NQR_line_MHz": 13.2}, "Ga2": {"Vzz_1e21_V_per_m2": -4.65, "asymmetry": 0.98, "isotope": "69Ga", "quadrupole_coupling_size_MHz": 19.2, "highest_NQR_line_MHz": 11.0}}}, "ground_state": {"method": "r²SCAN", "program": "dft", "energy_above_hull_meV_per_atom": 140, "magnetic_order": "none"}, "notes_on_the_results": {"notes": ["By Löwdin's projections, Ga1's p orbital along the axis of Vzz holds 0.71 electrons, and the two across it 0.84 each on average; Ga2's p orbital along the axis of Vzz holds 0.76 electrons, and the two across it 0.66 each on average. These counts move charge from anions to cations, so they compare only between sites with like neighbours, and to about 0.03 electron. In our tests an imbalance of under 0.2 electron followed the gradient poorly.", "At Ba and Zn, a coarser mesh of k-points may change the gradient by up to a quarter, or by 0.04 × 10²¹ V/m² where it is small.", "Where the asymmetry is near 1, Vzz's sign and axis say little."]}, "run_times": {"this_property": ["r²SCAN single point with electric field gradients, 2 runs (19 atoms): 29 s (224 k-points) and 42 s (9×9×9 k-mesh) on 16 vCPUs (Intel Xeon).", "r²SCAN single point (19 atoms, 224 k-points): 28 s on 16 vCPUs (Intel Xeon).", "Together these used 26 vCPU-minutes."]}}